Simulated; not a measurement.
{"formula": "RbOH·H2O", "space_group": "Cmc2_1", "property": "infrared spectrum", "method": {"name": "r²SCAN, from the harmonic vibrations at Γ and the Born charges", "program": "dft", "known_error": "In our tests of r²SCAN on 200 measured infrared and Raman lines of 41 crystals, half of the frequencies were within 1.6% and nine in ten within 7%, soft ones worst, but no intensity was compared with a measurement."}, "notes": ["By symmetry, the optical modes are 7A2, seen in Raman spectra alone; and 10A1 + 6B1 + 10B2, seen in both Raman and infrared spectra.", "Only a few kinds of bond are examined in naming a mode's motion, so it may also stretch others.", "The lines are at their harmonic, transverse frequencies. Stability away from Γ wasn't calculated. Intensities are areas, averaged over directions and for a mole of the formula as it's written. A relative one has the largest as 100, and is null where symmetry forbids the line. Brackets give the direction of the field that is absorbed. Only the main shares of the kinetic energy are given.", "The remaining notes are on the crystal's structure and ground state.", "The gap in r²SCAN is typically 20 to 30% too narrow, by our tests."], "caution": "Some of these results are doubtful; see the notes after them.", "values": {"infrared_active_lines": 26, "strongest_line_cm-1": 2630, "its_intensity_km_per_mol": 3812, "total_intensity_km_per_mol": 6455, "highest_polar_longitudinal_frequency_cm-1": 3705, "lines": [{"frequency_cm-1": 50, "symmetry": "A2", "relative_intensity": null, "raman_active": true, "kinetic_energy": "Rb 80%, O 19%"}, {"frequency_cm-1": 59, "symmetry": "A1 (∥ c)", "relative_intensity": 0, "raman_active": true, "kinetic_energy": "Rb 81%, O 17%"}, {"frequency_cm-1": 67, "symmetry": "B2 (∥ b)", "relative_intensity": 0, "raman_active": true, "kinetic_energy": "Rb 82%, O 17%"}, {"frequency_cm-1": 96, "symmetry": "A1 (∥ c)", "relative_intensity": 0, "raman_active": true, "kinetic_energy": "O 82%", "motion": "shifts OH groups"}, {"frequency_cm-1": 115, "symmetry": "B1 (∥ a)", "relative_intensity": 1, "raman_active": true, "kinetic_energy": "O 66%, Rb 29%"}, {"frequency_cm-1": 119, "symmetry": "A2", "relative_intensity": null, "raman_active": true, "kinetic_energy": "O 74%, Rb 20%"}, {"frequency_cm-1": 126, "symmetry": "B2 (∥ b)", "relative_intensity": 2, "raman_active": true, "kinetic_energy": "O 69%, Rb 27%"}, {"frequency_cm-1": 143, "symmetry": "A1 (∥ c)", "relative_intensity": 0, "raman_active": true, "kinetic_energy": "O 78%, Rb 18%"}, {"frequency_cm-1": 160, "symmetry": "A1 (∥ c)", "relative_intensity": 1, "raman_active": true, "kinetic_energy": "O 81%, Rb 16%", "motion": "shifts H₂O groups"}, {"frequency_cm-1": 161, "symmetry": "B2 (∥ b)", "relative_intensity": 0, "raman_active": true, "kinetic_energy": "O 80%, Rb 17%"}, {"frequency_cm-1": 184, "symmetry": "B2 (∥ b)", "relative_intensity": 0, "raman_active": true, "kinetic_energy": "O 89%", "motion": "shifts OH groups"}, {"frequency_cm-1": 279, "symmetry": "A2", "relative_intensity": null, "raman_active": true, "kinetic_energy": "O 92%"}, {"frequency_cm-1": 280, "symmetry": "B1 (∥ a)", "relative_intensity": 6, "raman_active": true, "kinetic_energy": "O 91%", "motion": "shifts OH groups"}, {"frequency_cm-1": 322, "symmetry": "A1 (∥ c)", "relative_intensity": 0, "raman_active": true, "kinetic_energy": "O 94%", "motion": "shifts H₂O groups"}, {"frequency_cm-1": 348, "symmetry": "B2 (∥ b)", "relative_intensity": 0, "raman_active": true, "kinetic_energy": "O 93%"}, {"frequency_cm-1": 649, "symmetry": "B2 (∥ b)", "relative_intensity": 2, "raman_active": true, "kinetic_energy": "H 94%", "motion": "turns OH groups"}, {"frequency_cm-1": 681, "symmetry": "A1 (∥ c)", "relative_intensity": 0, "raman_active": true, "kinetic_energy": "H 99%", "motion": "turns OH groups"}, {"frequency_cm-1": 696, "symmetry": "B1 (∥ a)", "relative_intensity": 1, "raman_active": true, "kinetic_energy": "H 97%", "motion": "turns OH groups"}, {"frequency_cm-1": 726, "symmetry": "A2", "relative_intensity": null, "raman_active": true, "kinetic_energy": "H 99%", "motion": "turns OH groups"}, {"frequency_cm-1": 966, "symmetry": "A2", "relative_intensity": null, "raman_active": true, "kinetic_energy": "H 98%", "motion": "turns H₂O groups"}, {"frequency_cm-1": 967, "symmetry": "B1 (∥ a)", "relative_intensity": 3, "raman_active": true, "kinetic_energy": "H 98%", "motion": "turns H₂O groups"}, {"frequency_cm-1": 1068, "symmetry": "B2 (∥ b)", "relative_intensity": 1, "raman_active": true, "kinetic_energy": "H 95%", "motion": "turns H₂O groups"}, {"frequency_cm-1": 1068, "symmetry": "A1 (∥ c)", "relative_intensity": 5, "raman_active": true, "kinetic_energy": "H 95%", "motion": "turns H₂O groups"}, {"frequency_cm-1": 1090, "symmetry": "B1 (∥ a)", "relative_intensity": 0, "raman_active": true, "kinetic_energy": "H 99%", "motion": "turns H₂O groups"}, {"frequency_cm-1": 1139, "symmetry": "A2", "relative_intensity": null, "raman_active": true, "kinetic_energy": "H 98%", "motion": "turns H₂O groups"}, {"frequency_cm-1": 1745, "symmetry": "B2 (∥ b)", "relative_intensity": 1, "raman_active": true, "kinetic_energy": "H 96%", "motion": "bends H₂O groups"}, {"frequency_cm-1": 1749, "symmetry": "A1 (∥ c)", "relative_intensity": 0, "raman_active": true, "kinetic_energy": "H 96%", "motion": "bends H₂O groups"}, {"frequency_cm-1": 2630, "symmetry": "B1 (∥ a)", "relative_intensity": 100, "raman_active": true, "kinetic_energy": "H 89%", "motion": "stretches O–H antisymmetrically"}, {"frequency_cm-1": 2631, "symmetry": "A2", "relative_intensity": null, "raman_active": true, "kinetic_energy": "H 89%", "motion": "stretches O–H antisymmetrically"}, {"frequency_cm-1": 2836, "symmetry": "B2 (∥ b)", "relative_intensity": 30, "raman_active": true, "kinetic_energy": "H 96%", "motion": "stretches O–H symmetrically"}, {"frequency_cm-1": 2853, "symmetry": "A1 (∥ c)", "relative_intensity": 8, "raman_active": true, "kinetic_energy": "H 96%", "motion": "stretches O–H symmetrically"}, {"frequency_cm-1": 3679, "symmetry": "A1 (∥ c)", "relative_intensity": 6, "raman_active": true, "kinetic_energy": "H 94%", "motion": "stretches O–H"}, {"frequency_cm-1": 3704, "symmetry": "B2 (∥ b)", "relative_intensity": 0, "raman_active": true, "kinetic_energy": "H 94%", "motion": "stretches O–H"}]}, "structure": {"cell": {"a": 4.225, "b": 10.909, "c": 5.973}, "sites": [["Rb", "4a", 0, 0.1526, 0], ["O", "4a", 0, 0.1592, 0.4905], ["O", "4a", 0, 0.4666, 0.1015], ["H", "4a", 0, 0.4892, 0.2582], ["H", "8b", 0.1914, 0.1088, 0.5355]], "relaxed_in": "r²SCAN", "starting_structure": "a calculated one from the Materials Project"}, "ground_state": {"method": "r²SCAN", "program": "dft", "energy_above_hull_meV_per_atom": 0, "magnetic_order": "none"}, "notes_on_the_results": {"notes": ["The Born charges, as means over directions and each element's atoms, are 1.20 for Rb, −1.46 for O and 0.57 for H. A line's dipole needn't follow from the mean Born charges, since their principal values run from −2.00 to −1.04 for O and from 0.20 to 1.61 for H.", "A proton lies in a short hydrogen bond, which harmonic vibrations describe poorly."]}, "run_times": {"this_property": ["r²SCAN DFPT Γ-point phonons, permittivity and Born charges with their ground state (12 atoms, 80 k-points, further k-points of its own for the field's response): 17 s on 16 vCPUs (AMD EPYC)."]}}